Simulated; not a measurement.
{"formula": "CuGaTe2", "space_group": "I-42d", "property": "point defect", "of": {"defect": "Si on Ga's site"}, "method": {"name": "HSE06 supercell at one k-point, with the atoms held where r²SCAN+rVV10 left them after a search in PBEsol, and corrected for its size", "program": "VASP 6.6.1, with our DFT code for the band gap and the permittivities, and pydefect 0.10.1 for the correction", "known_error": "Twenty donors' levels were 0.13 eV from measured ones on average, but the eight deeper than 0.1 eV were 0.3 off and the worst 1.2."}, "notes": ["Charges from +1 to −3 were calculated, in a supercell of 48 atoms whose images lie 11.2 Å apart. There, at one mean-value k-point, away from Γ, VASP relaxed 19 defect structures with PBEsol, and then, with r²SCAN+rVV10, the best at each charge that the defect held. A relaxation stops, often at its first step in the second functional, once it is predicted to gain under 4 meV more in the first or 8 meV in the second, and that gain is counted. One that runs out of steps may have up to 50 meV left. The size correction (after Kumagai and Oba) uses a static permittivity of 13.0 to 13.7 by axis.", "The remaining notes are on the crystal's structure and ground state.", "r²SCAN+rVV10 puts Cu's and Ag's filled d levels too high, so such a compound's gap is typically 0.6 to 1.1 eV too narrow, and can close.", "With spin–orbit coupling a gap in r²SCAN+rVV10 is usually too narrow, so it needn't be nearer the real one than the gap without."], "caution": "Some of these results are doubtful; see the notes after them.", "values": {"host_band_gap_eV": 1.39, "stable_charges": [1, -1], "further_charges_may_be_stable": true, "transition_levels": [{"charges": "+1/-1", "above_valence_band_eV": 1.11, "below_conduction_band_eV": 0.28}]}, "structure": {"cell": {"a": 5.998, "c": 11.964}, "sites": [["Cu", "4a", 0, 0, 0], ["Ga", "4b", 0, 0, 0.5], ["Te", "8d", 0.2383, 0.25, 0.125]], "relaxed_in": "r²SCAN+rVV10", "starting_structure": "a calculated one from the Materials Project"}, "ground_state": {"method": "r²SCAN+rVV10", "program": "our DFT code", "energy_above_hull_meV_per_atom": 0, "magnetic_order": "none"}, "notes_on_the_results": {"notes": ["VASP then ran HSE06 on four of the defect's structures and on the perfect cell, with the atoms held. Those are the states that were stable in r²SCAN or might become so, and the hybrid hasn't tested any other charge. The valence-band top is the perfect cell's highest level, moved by r²SCAN's step from its k-point to the true top, and the gap of 1.4 eV is HSE06's by our DFT code. These values leave out spin–orbit coupling, which narrows the ground state's gap by 0.19 eV.", "As the Fermi level rises through the gap, the defect's charge goes from +1 to −1. (+1/−1) lies 1.11 eV above the valence-band top and 0.28 eV below the conduction-band bottom. It takes more than one electron at once, but there the charge 0 lies 0.04 eV higher, so near that a negative U isn't shown.", "Counting from the valence-band top, the study from r²SCAN+rVV10's energies, in the same gap, has (+1/−1) at 1.04 eV.", "At a charge of +1, it has 4 Te at 2.58 Å, where Ga had 4 Te at 2.64 Å. At a charge of −1, it has 2 Cu at 2.64 Å, 3 Te at 2.69 to 2.77 Å and 1 Ga at 3.12 Å, where Ga had 4 Te at 2.64 Å (of which 1 Te is now 4.36 Å away), and lies 2.0 Å off the site.", "At a charge of −1 it has moved so far that it is really an interstitial beside a vacancy. Only the nearest neighbours are listed, so longer bonds may be left out.", "The remaining notes are on the crystal's structure and ground state.", "Learned potentials relaxed some other structures of this formula and put them higher, and DFT didn't calculate them, so one may still be lower."]}, "run_times": {"this_property": ["Our DFT code, r²SCAN single point, 2 runs (8 atoms): 7 s (75 k-points) and 12 s (200 k-points) on 4 vCPUs (AMD EPYC).", "Our DFT code, r²SCAN single point with band energies, 3 runs (8 atoms): from 9 s (147 k-points, bands at 3 k-points) to 21 s (147 k-points, bands at 70 k-points) on 4 vCPUs (AMD EPYC), summing to 39 s.", "Our DFT code, HSE06 single point with band energies (8 atoms, 75 k-points, bands at 2 k-points): 49 s on 16 vCPUs (AMD EPYC).", "Our DFT code, r²SCAN DFPT Γ-point phonons, permittivity and Born charges with their ground state (8 atoms, 147 k-points, further k-points of its own for the field's response): 54 s on 16 vCPUs (AMD EPYC).", "pydefect, finite-size charge corrections, 26 runs: 1 to 3 s each on 4 vCPUs, summing to 57 s.", "Its runs, timed or not, include those on the perfect crystal, and the semilocal search for the defect's structures."]}}